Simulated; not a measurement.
{"material": "amorphous ZrSiO₄", "defect": "Sb in place of Si", "method": "These results are calculated by density functional theory, in the hybrid HSE06 unless a key names another functional. The film is modelled by 6 periodic cells, with no surface, which were chosen from 8 for a low energy, a wide gap and few dangling bonds. First the learned potential PET-MAD-S 1.6 quenched them from the melt at about 70 K/ps, with springs to keep hot anions from pairing. r²SCAN then aged each by keeping whichever of over 100 local disturbances lowered it, and r²SCAN+rVV10 relaxed it to zero stress. Plain r²SCAN then relaxed its atoms once more. Each site is a random Si atom of a cell. The film only relaxes about the defect, and isn't melted or annealed with it, so an impurity that was there during growth may be bonded otherwise. Our plane-wave PAW DFT code relaxed each charge at fixed volume and spin, first in r²SCAN (500 eV) from distorted starts and from the neighbouring charges' structures, and then in HSE06 (450 eV) from the best of those, at Γ. Spin–orbit coupling and zero-point motion are left out. Charged cells have Kumagai and Oba's correction, and vertical levels that of Gake et al., both in our own code, with the film's dielectric constants from perturbation theory in r²SCAN, at Γ in one to three of its cells.", "known_error": "In our tests, mostly on vacancies, H and main-group guests in oxides and nitrides, a site's thermodynamic level in HSE06 moved by 0.05 eV in VASP at the same structures (root mean square), by 0.2 in a cell four times as large, and by 0.2 with 60% more starts, which moved a mean of six sites by 0.1. Most hardly moved, and a few by 1 eV or more. Those starts moved HSE06's vertical levels by 0.4 eV, and formation energies in both HSE06 and r²SCAN by 0.2, apart from two sites in Si₃N₄. Where we compared them, HSE06's gaps of such cells lay from about 1.5 eV under measured ones (SiO₂ and AlN) to about 1 over (Nb₂O₅), so whether a level near an edge is in a real film's gap isn't settled.", "check_against_measurements": "In HSE06, eleven vertical levels in amorphous oxides were 0.9 eV from measured absorption, photoemission and detrapping energies (root mean square), which misses our bar of 0.6, though an absorption also has the attraction that these leave out. The error in a change was 1.2 eV, against 2.1 for predicting none. HSE06's thermodynamic levels in two silicate glasses failed against redox potentials in melts: under 80% of pairs were in order, and changes were worse than predicting none. A melt compensates each charge and these cells don't, and the errors follow the defect's charge, by about 1 eV for each unit.", "definitions": "A level is the Fermi level at which two relaxed charges are equal in energy, whatever barrier lies between them. A vertical level keeps the atoms of its first charge, and has no attraction between electron and hole. Each method's edges are its own highest filled and lowest empty levels of the same cell with nothing added. They can be tail states, and they and the film's own traps can lie on the miscoordinated atoms that a fast quench leaves. U is the level at which a charge gains an electron less that at which it loses one. It is given only at sites where every carrier is on or beside the defect, and the spin on the Sb changes in both steps with no bond between anions made or broken, so its mean needn't be the difference of the mean levels. A carrier counts as spread if under about half of it lies in a sphere of 15 atoms' volume. So small a cell can't hold a shallow, hydrogen-like state. A state with no unpaired electron is spin-restricted. Each method has its own state of each charge, which is the lowest that it found, except that one with a spread carrier has to be 0.7 eV lower to count, and one with a carrier trapped elsewhere 0.5 eV. Charges that weren't tried can be lower, as the film itself can trap further carriers. A bond is any contact within 0.45 Å of the covalent radii's sum that no third atom bridges at over 80°. Formation energies have the Fermi level at the method's own valence edge, and exchange atoms with rhombohedral Sb and Si. They leave out what the glass itself gained, where undoing the defect shows a gain. If the Sb held all the change, its formal valence would be the charge plus 4. An atom's spin or share is that in its Voronoi cell.", "charges_tried": ["+1", "0", "−1"], "site": "3 of 6", "place_angstrom": [7.67, 0.48, 1.53], "bonds_of_the_Si_that_was_there_in_r2scan": "O at 1.60, O at 1.61, O at 1.62, O at 1.64 Å", "the_host_cells_atoms_by_number_of_bonds_in_r2scan": {"O": {"2": 35, "3": 36, "4": 1}, "Si": {"4": 18}, "Zr": {"5": 2, "6": 12, "7": 4}}, "structure_before_relaxing_made_from_the_r2scan_host": {"lattice_angstrom": [[10.848, -0.002, -0.094], [0.002, 11.508, -0.171], [-0.094, -0.176, 11.243]], "positions_angstrom": {"O1": [0.78, 3.13, 5.16], "O2": [8.02, 4.83, 6.69], "O3": [3.99, 6.51, 6.01], "O4": [7.89, 0.67, 5.81], "O5": [2.69, 11.34, 8.39], "O6": [3.62, 6.67, 0.74], "O7": [9.21, 7.22, 9.17], "O8": [5.0, 9.96, 8.96], "O9": [8.06, 8.43, 2.76], "O10": [6.27, 6.5, 0.48], "O11": [8.39, 2.78, 8.98], "O12": [2.01, 3.77, 9.98], "O13": [9.93, 1.72, 6.6], "O14": [1.41, 6.09, 8.55], "O15": [4.26, 0.64, 5.85], "O16": [6.31, 8.15, 7.55], "O17": [3.59, 4.4, 3.79], "O18": [5.92, 10.49, 6.37], "O19": [2.33, 8.51, 7.72], "O20": [8.98, 3.4, 0.19], "O21": [10.34, 4.21, 2.33], "O22": [10.35, 4.62, 9.74], "O23": [9.97, 0.84, 4.06], "O24": [1.38, 7.99, 1.55], "O25": [10.65, 4.18, 7.25], "O26": [-0.04, 9.41, 8.21], "O27": [10.43, 7.43, 3.07], "O28": [1.72, 0.41, 10.93], "O29": [10.73, 1.99, 9.95], "O30": [5.35, 2.07, 4.16], "O31": [4.7, 7.31, 9.29], "O32": [9.02, 5.8, 1.0], "O33": [6.46, 0.85, 8.43], "O34": [1.26, 10.71, 3.89], "O35": [2.81, 1.86, 3.83], "O36": [6.04, 3.16, 10.44], "O37": [8.55, 5.71, 4.28], "O38": [10.49, 9.04, 5.04], "O39": [7.59, 8.79, 5.36], "O40": [4.85, 2.76, 1.59], "O41": [5.09, 6.25, 2.82], "O42": [9.86, 6.91, 6.44], "O43": [4.05, 2.05, 8.38], "O44": [5.1, 8.67, 1.5], "O45": [7.59, 5.12, 9.41], "O46": [1.25, 6.22, -0.11], "O47": [9.02, -0.09, 9.77], "O48": [3.81, 4.74, 8.21], "O49": [2.45, 8.43, 10.49], "O50": [1.62, 5.68, 3.09], "O51": [8.16, 10.02, 7.68], "O52": [7.44, 3.96, 2.23], "O53": [3.29, 8.52, 3.32], "O54": [0.8, 0.64, 2.0], "O55": [7.84, 10.41, 0.95], "O56": [4.06, 1.56, -0.35], "O57": [8.59, 3.05, 4.76], "O58": [6.32, 4.44, 4.81], "O59": [9.15, 1.08, 1.29], "O60": [1.45, 2.14, 7.64], "O61": [3.57, 10.86, 1.86], "O62": [10.12, 10.1, 2.32], "O63": [6.59, 1.1, 0.5], "O64": [7.26, 12.07, 2.9], "O65": [7.05, 8.5, 10.0], "O66": [6.07, 3.52, 7.81], "O67": [5.33, 10.14, 3.67], "O68": [1.95, 2.95, 1.56], "O69": [1.73, 7.52, 5.07], "O70": [9.23, 8.39, 0.35], "O71": [3.9, 3.2, 6.08], "O72": [0.03, 9.95, 10.64], "Si73": [4.3, 9.6, 2.57], "Si74": [7.0, 9.33, 6.71], "Si75": [9.64, 3.15, 10.04], "Si76": [2.3, 7.48, 0.33], "Si77": [6.91, 3.65, 9.17], "Si78": [5.07, 7.05, 1.38], "Si79": [0.38, 2.84, 6.69], "Si80": [5.72, 8.52, 9.04], "Si81": [8.79, 9.31, 1.65], "Si82": [0.07, 11.42, 3.08], "Si83": [4.45, 3.42, 7.59], "Si84": [8.87, 4.24, 1.58], "Si85": [1.13, 5.06, 9.76], "Si86": [9.09, 1.59, 5.17], "Si87": [3.94, 2.0, 4.99], "Si88": [7.89, 4.5, 5.12], "Si89": [5.47, 2.21, 0.18], "Zr90": [10.52, 0.35, 11.28], "Zr91": [8.9, 7.65, 4.44], "Zr92": [1.15, 8.77, 3.56], "Zr93": [3.38, 6.45, 4.18], "Zr94": [7.85, 6.7, 10.78], "Zr95": [2.25, 1.83, 9.44], "Zr96": [9.21, 9.27, 9.5], "Zr97": [0.13, 6.18, 1.83], "Zr98": [3.42, 6.66, 7.9], "Zr99": [1.64, 3.61, 3.38], "Zr100": [9.36, 5.58, 7.84], "Zr101": [8.28, 0.62, 8.04], "Zr102": [1.72, 9.8, 9.26], "Zr103": [4.66, 0.03, 7.9], "Zr104": [5.54, 4.06, 3.07], "Zr105": [2.9, 1.21, 1.49], "Zr106": [0.54, 8.17, 6.65], "Zr107": [6.13, 11.68, 4.51], "Sb108": [7.67, 0.48, 1.53]}}, "gap_in_hse06_ev": 5.61, "gap_in_r2scan_ev": 4.39, "levels": [{"charges": "+1/0", "above_valence_edge_in_hse06_ev": 3.46, "below_conduction_edge_in_hse06_ev": 2.15, "above_valence_edge_in_r2scan_ev": 2.42}, {"charges": "0/−1", "above_valence_edge_in_hse06_ev": 2.07, "below_conduction_edge_in_hse06_ev": 3.53, "above_valence_edge_in_r2scan_ev": 1.27}, {"charges": "+1/−1", "above_valence_edge_in_hse06_ev": 2.77, "below_conduction_edge_in_hse06_ev": 2.84, "above_valence_edge_in_r2scan_ev": 1.85}], "vertical_levels": [{"from_charge": "0", "to_charge": "+1", "above_valence_edge_in_hse06_ev": 1.2, "below_conduction_edge_in_hse06_ev": 4.41}, {"from_charge": "0", "to_charge": "−1", "above_valence_edge_in_hse06_ev": 4.37, "below_conduction_edge_in_hse06_ev": 1.24}, {"from_charge": "−1", "to_charge": "0", "above_valence_edge_in_hse06_ev": 0.45, "below_conduction_edge_in_hse06_ev": 5.16}], "u_by_charge_in_hse06_ev": {"0": -1.38}, "states_in_hse06": [{"charge": "+1", "unpaired_electrons": 0, "lowest_of_the_charges_tried_at_fermi_levels": "below 2.77 eV", "formation_energy_in_r2scan_ev": 3.68, "correction_included_in_hse06_ev": 0.31, "bonds_of_the_added_Sb": "O at 1.84, O at 1.88, O at 1.88, O at 1.96, O at 2.01 Å", "other_minima": [{"uncorrected_energy_over_this_in_hse06_ev": 0.79, "unpaired_electrons": 0}], "unpaired_electrons_tried_in_either_method": [0], "starts": {"HSE06": 3, "r²SCAN": 11}, "largest_force_ev_per_angstrom": 0.024, "relaxed_positions_of_atoms_that_moved_over_0.15_angstrom": {"O1": [0.46, 3.73, 5.4], "O2": [8.09, 4.92, 6.57], "O3": [3.92, 6.65, 6.07], "O10": [6.36, 6.49, 0.66], "O12": [1.69, 3.68, 10.01], "O13": [10.04, 1.59, 6.46], "O15": [4.16, 0.52, 6.07], "O17": [3.28, 4.55, 4.31], "O20": [9.93, 2.96, -0.16], "O21": [10.71, 3.99, 2.16], "O22": [10.26, 4.8, 9.74], "O25": [10.39, 3.74, 7.76], "O28": [1.74, 0.6, 10.82], "O29": [10.77, 1.67, 9.21], "O30": [4.77, 1.84, 4.1], "O32": [9.15, 5.39, 0.85], "O34": [1.14, 10.84, 3.59], "O35": [2.18, 1.93, 4.69], "O36": [6.11, 3.32, 10.31], "O40": [5.41, 3.53, 1.51], "O41": [4.82, 6.18, 2.89], "O43": [4.17, 2.04, 8.47], "O44": [5.12, 8.59, 1.63], "O47": [8.88, -0.09, 9.9], "O52": [8.13, 2.96, 1.71], "O53": [3.2, 8.68, 3.34], "O54": [0.89, 0.83, 1.83], "O55": [7.64, 10.58, 1.18], "O56": [3.96, 2.07, -0.17], "O58": [6.37, 4.28, 4.55], "O59": [9.53, 0.78, 1.47], "O60": [1.67, 2.29, 7.41], "O63": [6.28, 1.25, 0.45], "O64": [7.2, 12.46, 3.29], "O68": [2.84, 2.84, 2.31], "O69": [1.65, 7.69, 5.02], "O70": [9.09, 8.48, 0.35], "O71": [4.14, 3.12, 6.16], "O72": [0.06, 10.08, 10.55], "Si75": [10.01, 3.13, 9.4], "Si77": [7.02, 3.73, 9.08], "Si81": [8.65, 9.41, 1.66], "Si82": [-0.09, 11.56, 2.76], "Si84": [9.4, 3.78, 1.19], "Si87": [3.61, 1.86, 5.31], "Si89": [5.44, 2.65, 0.19], "Zr90": [10.56, 0.55, 11.01], "Zr92": [1.01, 8.92, 3.45], "Zr93": [3.23, 6.63, 4.26], "Zr95": [2.29, 1.88, 9.27], "Zr99": [1.53, 3.64, 3.67], "Zr103": [4.74, -0.03, 8.04], "Zr104": [4.91, 3.89, 3.36], "Zr105": [2.87, 1.1, 1.38], "Zr106": [0.47, 8.29, 6.57], "Zr107": [5.96, 11.71, 4.69], "Sb108": [7.68, 1.0, 1.68]}}, {"charge": "0", "unpaired_electrons": 1, "carriers": "on or beside the defect", "formation_energy_in_r2scan_ev": 6.11, "bonds_of_the_added_Sb": "O at 1.89, O at 2.01, O at 2.03, O at 2.11, O at 2.18 Å", "atoms_with_most_spin": [{"atom": "Sb108", "spin": 0.42}, {"atom": "O63", "spin": 0.16, "from_the_added_atom_angstrom": 2.2, "bonds": "Si at 1.65, Sb at 2.18, Zr at 2.56 Å"}, {"atom": "O52", "spin": 0.12, "from_the_added_atom_angstrom": 2.1, "bonds": "Si at 1.59, Sb at 2.11 Å"}, {"atom": "O55", "spin": 0.11, "from_the_added_atom_angstrom": 2.0, "bonds": "Si at 1.61, Sb at 2.03 Å"}], "other_minima": [{"uncorrected_energy_over_this_in_hse06_ev": 0.29, "unpaired_electrons": 1}, {"uncorrected_energy_over_this_in_hse06_ev": 0.37, "unpaired_electrons": 1}], "unpaired_electrons_tried_in_either_method": [1], "starts": {"HSE06": 3, "r²SCAN": 16}, "largest_force_ev_per_angstrom": 0.019, "relaxed_positions_of_atoms_that_moved_over_0.15_angstrom": {"O1": [0.49, 3.73, 5.37], "O2": [7.95, 4.93, 6.49], "O3": [3.92, 6.56, 6.13], "O10": [6.42, 6.58, 0.7], "O12": [1.2, 3.58, 9.88], "O13": [10.04, 1.64, 6.46], "O15": [4.27, 0.59, 6.07], "O17": [3.38, 4.51, 4.24], "O20": [10.0, 2.98, -0.14], "O21": [10.75, 3.96, 2.17], "O22": [10.12, 4.93, 9.7], "O25": [10.41, 3.8, 7.74], "O28": [1.77, 0.51, 10.77], "O29": [10.69, 1.57, 9.16], "O30": [4.9, 1.92, 4.14], "O32": [9.22, 5.41, 0.88], "O33": [6.62, 0.85, 8.4], "O34": [1.14, 10.85, 3.54], "O35": [2.29, 1.97, 4.72], "O36": [6.24, 2.97, 10.43], "O37": [8.58, 5.68, 4.1], "O40": [5.08, 4.19, 1.2], "O41": [4.84, 6.28, 2.93], "O43": [4.18, 1.99, 8.46], "O47": [8.86, -0.12, 9.94], "O48": [3.76, 4.64, 8.43], "O52": [8.1, 3.04, 1.71], "O53": [3.21, 8.68, 3.38], "O54": [0.96, 0.86, 1.8], "O55": [7.64, 10.51, 1.1], "O56": [3.72, 2.38, -0.31], "O58": [6.39, 4.29, 4.33], "O59": [9.56, 0.77, 1.53], "O60": [1.66, 2.32, 7.4], "O61": [3.58, 10.81, 1.7], "O63": [5.48, 1.62, 1.27], "O64": [7.34, 12.35, 3.23], "O67": [5.29, 10.32, 3.62], "O68": [2.95, 2.79, 2.31], "O69": [1.69, 7.66, 5.05], "O71": [4.17, 3.21, 6.23], "Si75": [10.2, 3.17, 9.43], "Si77": [7.06, 3.62, 9.21], "Si82": [-0.11, 11.6, 2.7], "Si83": [4.55, 3.43, 7.76], "Si84": [9.42, 3.78, 1.21], "Si85": [0.91, 5.18, 9.76], "Si87": [3.74, 1.95, 5.33], "Si88": [7.87, 4.48, 4.92], "Si89": [5.17, 2.9, 0.27], "Zr90": [10.56, 0.53, 11.04], "Zr92": [1.03, 8.94, 3.48], "Zr93": [3.27, 6.59, 4.29], "Zr95": [2.28, 1.8, 9.22], "Zr99": [1.59, 3.59, 3.66], "Zr100": [9.17, 5.64, 7.81], "Zr101": [8.46, 0.69, 8.09], "Zr103": [4.83, 0.0, 8.0], "Zr104": [4.91, 3.86, 3.15], "Zr105": [2.97, 1.09, 1.3], "Zr107": [6.05, 11.75, 4.63], "Sb108": [7.56, 1.01, 1.52]}}, {"charge": "−1", "unpaired_electrons": 0, "carriers": "on or beside the defect", "lowest_of_the_charges_tried_at_fermi_levels": "above 2.77 eV", "formation_energy_in_r2scan_ev": 7.38, "correction_included_in_hse06_ev": -0.09, "bonds_of_the_added_Sb": "O at 1.92, O at 2.02, O at 2.05, O at 2.47 Å", "other_minima": [{"uncorrected_energy_over_this_in_hse06_ev": 0.56, "unpaired_electrons": 0}], "unpaired_electrons_tried_in_either_method": [0, 2], "starts": {"HSE06": 2, "r²SCAN": 33}, "largest_force_ev_per_angstrom": 0.035, "relaxed_positions_of_atoms_that_moved_over_0.15_angstrom": {"O1": [0.47, 3.8, 5.39], "O2": [7.93, 4.89, 6.45], "O6": [3.72, 6.78, 0.63], "O9": [8.16, 8.6, 2.68], "O10": [6.46, 6.6, 0.73], "O12": [1.16, 3.6, 9.88], "O13": [10.01, 1.68, 6.43], "O15": [4.21, 0.59, 6.08], "O17": [3.41, 4.5, 4.17], "O20": [10.0, 2.9, -0.12], "O21": [10.72, 3.95, 2.2], "O22": [10.07, 4.93, 9.74], "O25": [10.36, 3.8, 7.76], "O28": [1.75, 0.52, 10.79], "O29": [10.74, 1.58, 9.16], "O30": [4.83, 1.88, 4.13], "O32": [9.11, 5.24, 0.89], "O34": [1.17, 10.87, 3.62], "O35": [2.24, 2.02, 4.71], "O36": [6.19, 2.98, 10.47], "O37": [8.47, 5.74, 4.08], "O40": [4.93, 4.4, 1.11], "O41": [4.86, 6.38, 2.94], "O48": [3.71, 4.61, 8.43], "O52": [8.11, 2.91, 1.73], "O53": [3.22, 8.69, 3.34], "O54": [0.96, 0.84, 1.81], "O55": [8.52, 9.88, 0.26], "O56": [3.65, 2.44, -0.35], "O58": [6.37, 4.21, 4.23], "O59": [9.53, 0.61, 1.55], "O60": [1.63, 2.35, 7.39], "O61": [3.61, 10.86, 1.69], "O62": [10.35, 9.92, 2.17], "O63": [5.25, 1.97, 1.48], "O64": [7.3, 12.25, 3.17], "O65": [7.02, 8.24, 10.03], "O67": [5.28, 10.29, 3.63], "O68": [2.83, 2.85, 2.27], "O69": [1.72, 7.69, 5.08], "O70": [9.62, 7.68, 0.68], "O71": [4.16, 3.21, 6.22], "Si75": [10.2, 3.15, 9.45], "Si81": [9.11, 9.06, 1.48], "Si82": [-0.07, 11.55, 2.71], "Si83": [4.51, 3.41, 7.75], "Si84": [9.42, 3.67, 1.23], "Si85": [0.87, 5.19, 9.78], "Si87": [3.69, 1.95, 5.33], "Si88": [7.82, 4.48, 4.86], "Si89": [5.04, 3.05, 0.27], "Zr90": [10.55, 0.47, 11.06], "Zr92": [1.09, 8.94, 3.51], "Zr93": [3.27, 6.57, 4.23], "Zr94": [7.96, 6.52, 10.86], "Zr95": [2.22, 1.79, 9.22], "Zr96": [9.06, 9.37, 9.56], "Zr99": [1.56, 3.67, 3.66], "Zr100": [9.14, 5.65, 7.8], "Zr101": [8.42, 0.72, 8.03], "Zr103": [4.79, -0.02, 8.0], "Zr104": [4.88, 3.76, 3.03], "Zr105": [2.97, 1.15, 1.3], "Zr107": [6.01, 11.75, 4.6], "Sb108": [7.52, 1.0, 1.46]}}]}